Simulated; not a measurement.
{"formula": "Sr5Au2", "space_group": "C2/c", "property": "plasma frequency and Fermi velocity", "method": {"name": "r²SCAN", "program": "The DFT code and BoltzTraP2 26.3.1", "known_error": "In our tests on 28 metals, its plasma frequencies missed the measured ones by 13% in the median and were mostly too high, most of all in the magnets Fe and FeSn, at 1.7 and 2.6 times the measured."}, "notes": ["BoltzTraP2 interpolated the bands from 2341 irreducible k-points. The sums over the Fermi surface are at 300 K, without spin–orbit coupling. The plasma frequency is Drude's, unscreened. All electrons are taken to have one mean free path λ, which isn't calculated. Correlations that make electrons heavier are left out."], "values": {"plasma_frequency_eV": 2.27, "rms_fermi_velocity_1e5_m_per_s": 3.09, "resistivity_times_mean_free_path_1e-16_ohm_m2": 31.1, "lowest_plasma_frequency_eV": 2.05, "highest_plasma_frequency_eV": 2.41, "resistivity_times_mean_free_path_along_best_axis_1e-16_ohm_m2": 27.9, "resistivity_times_mean_free_path_along_worst_axis_1e-16_ohm_m2": 39.0}, "structure": {"cell": {"a": 18.3, "b": 7.403, "c": 8.189, "beta": 97.64}, "sites": [["Sr", "4e", 0, 0.0697, 0.25], ["Sr", "8f", 0.0937, 0.4067, 0.9156], ["Sr", "8f", 0.2144, 0.0793, 0.3158], ["Au", "8f", 0.112, 0.2052, 0.5837]], "relaxed_in": "r²SCAN", "starting_structure": "a calculated one, made by putting other elements into a structure from the Materials Project or the Crystallography Open Database and relaxing it with the learned potential PET-OMat"}, "ground_state": {"method": "r²SCAN", "program": "dft", "energy_above_hull_meV_per_atom": 0, "magnetic_order": "none"}, "notes_on_the_results": {"notes": ["The plasma frequency is 2.41 eV along b, 2.33 at 9° from the normal to the bc plane and 2.05 at 9° from c, with a root mean square of 2.27. On their own k-mesh, these sums have 0.81 states per eV and atom at the Fermi level.", "The resistivity times λ is 27.9 × 10⁻¹⁶ Ω m² along b, 28.6 at 10° from the normal to the bc plane and 39.0 at 10° from c, with a harmonic mean of 31.1."]}, "run_times": {"this_property": ["r²SCAN single point with band energies, 10 runs (14 atoms, 100 k-points): from 22 s (bands at 50 k-points) to 1.7 min (bands at 1,170 k-points) on 16 vCPUs, summing to 9.6 min.", "BoltzTraP2, band interpolation and Boltzmann transport, 5 runs (14 atoms, 9 bands): from 3 s (50 irreducible k-points) to 32 s (2,341 irreducible k-points) on 4 vCPUs (AMD EPYC), summing to 46 s.", "Together these used 2.6 vCPU-hours."]}}